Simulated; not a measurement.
{"formula": "Ca10Ge16B6O51", "space_group": "Pba2", "property": "an insulator's band gap by Slater's half-occupation idea, a semilocal stand-in for GW", "method": {"name": "the DFT-1/2 method, starting from the crystal as relaxed in r²SCAN", "program": "VASP 6.6.1; Quantum ESPRESSO 7.5 for the free atoms' tabulated potentials", "run_in": "PBEsol-1/2", "in_general": "Ferreira, Marques and Teles's method (2008) adds to PBEsol the change in an atom's potential on losing half an electron, cut off to give the widest gap. It is self-consistent, without spin–orbit coupling. Against Tran and Blaha's measured gaps (2017), ours average 0.3 eV too wide for 32 semiconductors (at worst 1.0), and too narrow for five wide-gap oxides (0.5), seven wide-gap halides (1.0), and copper(I) oxide and halides (0.9). Quantum ESPRESSO's atomic code gives that change in the potential, and VASP the levels. Our own scripts trim the change, add it to the PAW data, choose the shells and radii, and find the band edges.", "caveats": ["Its base functional and its rule for d shells were kept here partly because the alternatives overshot measured gaps further, and this crystal may have been among those compared."]}, "values": {"band_gap_in_PBEsol-1/2_in_eV": 4.68, "excess_of_the_least_direct_gap_over_the_band_gap_in_PBEsol-1/2_in_eV": 0.05}, "structure": {"cell": {"a": 15.12, "b": 26.385, "c": 4.721}, "sites": [["Ca", "4c", 0.0071, 0.0991, 0], ["Ca", "4c", 0.1159, 0.7957, 0.0122], ["Ca", "4c", 0.1384, 0.6462, 0.9993], ["Ca", "4c", 0.1466, 0.2234, 0.0136], ["Ca", "4c", 0.2451, 0.9244, 0.0307], ["Ge", "4c", 0.0091, 0.7155, 0.5129], ["Ge", "4c", 0.0412, 0.4224, 0.5204], ["Ge", "4c", 0.0808, 0.3461, 0.0206], ["Ge", "4c", 0.1073, 0.9941, 0.5119], ["Ge", "4c", 0.1468, 0.5252, 0.5167], ["Ge", "4c", 0.1887, 0.1296, 0.5192], ["Ge", "4c", 0.2154, 0.0493, 0.019], ["Ge", "4c", 0.215, 0.3231, 0.5248], ["B", "4c", 0.0197, 0.1781, 0.4808], ["B", "4c", 0.1236, 0.8811, 0.4903], ["B", "4c", 0.2006, 0.7228, 0.5509], ["O", "2a", 0, 0, 0.6757], ["O", "4c", 0.0022, 0.3822, 0.7898], ["O", "4c", 0.0058, 0.2283, 0.3249], ["O", "4c", 0.0173, 0.6681, 0.2546], ["O", "4c", 0.0251, 0.1812, 0.7741], ["O", "4c", 0.0499, 0.854, 0.3614], ["O", "4c", 0.0566, 0.5559, 0.3547], ["O", "4c", 0.0677, 0.2888, 0.7874], ["O", "4c", 0.103, 0.1583, 0.3313], ["O", "4c", 0.1065, 0.4699, 0.6842], ["O", "4c", 0.1114, 0.4008, 0.2497], ["O", "4c", 0.1109, 0.7183, 0.6966], ["O", "4c", 0.1117, 0.0411, 0.2482], ["O", "4c", 0.1162, 0.9348, 0.3444], ["O", "4c", 0.1289, 0.8821, 0.7835], ["O", "4c", 0.1449, 0.0914, 0.7883], ["O", "4c", 0.1471, 0.3015, 0.2518], ["O", "4c", 0.1767, 0.3638, 0.7899], ["O", "4c", 0.1845, 0.9938, 0.7897], ["O", "4c", 0.187, 0.5652, 0.7856], ["O", "4c", 0.2006, 0.7225, 0.2592], ["O", "4c", 0.2034, 0.8575, 0.3413], ["O", "4c", 0.2208, 0.5045, 0.2513], ["O", "4c", 0.239, 0.7698, 0.6969], ["O", "4c", 0.2455, 0.6034, 0.2514], ["O", "4c", 0.2477, 0.1783, 0.6942]], "relaxed_in": "r²SCAN", "starting_structure": "a measured one from the Crystallography Open Database"}, "notes_on_the_results": {"notes": ["Band gap in PBEsol-1/2, by VASP, on the structure that r²SCAN gave: 4.68 eV, indirect, from the zone-boundary point k = (0, 0, 0.5) to Γ. The least direct gap is 4.73 eV, at Γ. Here k is in the reciprocal axes of the conventional cell.", "In plain PBEsol, the valence top's projection on the atoms' orbitals is 96% O p. Half an electron was taken from O 2p.", "The radius was scanned on a coarser k-mesh, where plain PBEsol gives a gap of 3.19 eV. With O 2p's potential cut off at 1.24, 1.45 and 1.70 Å, the gap is 4.55, 4.66 and 4.24 eV, so 1.38 Å was taken, at the peak of a curve through those.", "With the correction, the projection is 97% O p at the valence top, and 49% Ge s, 23% O p and 23% O s at the conduction bottom.", "Band gap in r²SCAN itself, by our DFT code in the ground state: 3.81 eV, indirect, from the zone-boundary point k = (0, 0, 0.5) to Γ."]}, "run_times": {"this_calculation": ["VASP, PBEsol-1/2 ground state and band-edge search, with the coarser runs that choose the correction (166 atoms, 8 k-points): 13 h on 60 vCPUs (Intel Xeon)."]}}